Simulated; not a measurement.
{"formula": "HfSe2", "space_group": "P-3m1", "property": "Bader charges", "method": {"name": "r²SCAN+rVV10, with Bader's analysis of the density", "program": "our DFT code", "known_error": "In our tests on over 100 crystals, our DFT code's and VASP's mean charges of an element differed by 0.01 e in the median, and by about 0.3 e at most, in perchlorates, where our DFT code's match a calculation with all the electrons."}, "notes": ["A Bader charge is not an oxidation state: in a salt it's usually smaller, and in an alloy it also counts how the atoms share the space.", "Our own script averages the atoms' charges, and gives any maximum of the density on a bond between two like atoms of a non-metal or metalloid to those atoms.", "The values leave out spin–orbit coupling.", "The remaining notes are on the crystal's structure and ground state.", "With spin–orbit coupling a gap in r²SCAN+rVV10 is usually too narrow, so it needn't be nearer the real one than the gap without."], "caution": "The crystal's structure or ground state is in some doubt; see the notes after the results.", "values": {"mean_charges_e": {"Hf": 2.09, "Se": -1.04}, "mean_basin_volumes_Å3": {"Hf": 13.0, "Se": 31.3}}, "structure": {"cell": {"a": 3.752, "c": 6.207}, "sites": [["Hf", "1a", 0, 0, 0], ["Se", "2d", "1/3", "2/3", 0.2511]], "relaxed_in": "r²SCAN+rVV10", "starting_structure": "a calculated one from the Materials Project"}, "ground_state": {"method": "r²SCAN+rVV10", "program": "our DFT code", "energy_above_hull_meV_per_atom": 0, "magnetic_order": "none"}, "notes_on_the_results": {"notes": ["The remaining notes are on the crystal's structure and ground state.", "At its size, the gap in r²SCAN+rVV10 is typically 20 to 40% too narrow, by our tests, and can be under half the real one."]}, "run_times": {"this_property": ["Our DFT code, r²SCAN+rVV10 single point with Bader charges (3 atoms, 600 k-points): 7 s on 4 vCPUs (AMD EPYC)."]}}